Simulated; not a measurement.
{"formula": "La4SbNSe2", "space_group": "Cmcm", "property": "band gap", "method": {"name": "HSE06, without phonons or spin–orbit coupling", "program": "dft", "known_error": "In our tests HSE06 closed several narrow gaps, of up to 0.3 eV, and an optical one of 0.75 eV. A zero can also be false where the real crystal has a lower symmetry."}, "notes": ["The calculation keeps the crystal's symmetry, so it could miss a gap that needs orbitals or charges to order, or atoms to pair."], "values": {"band_gap_eV": 0.0, "band_gap_with_spin_orbit_eV": null}, "structure": {"cell": {"a": 4.278, "b": 14.272, "c": 15.022}, "sites": [["La", "4a", 0, 0, 0], ["La", "4c", 0, 0.4207, 0.25], ["La", "8f", 0, 0.2685, 0.6306], ["Sb", "4c", 0, 0.1001, 0.25], ["N", "4c", 0, 0.8312, 0.25], ["Se", "8f", 0, 0.3639, 0.0557]], "relaxed_in": "r²SCAN+rVV10", "starting_structure": "a calculated one from the Alexandria database"}, "ground_state": {"method": "r²SCAN+rVV10", "program": "dft", "energy_above_hull_meV_per_atom": 80, "band_gap_eV": 0.0, "band_gap_with_spin_orbit_eV": 0.0, "magnetic_order": "none"}, "notes_on_the_results": {"notes": ["HSE06 with spin–orbit coupling wasn't run, since so plain a metal would have no gap with it either."]}, "run_times": {"this_property": ["HSE06 single point with band energies (16 atoms, 40 k-points, bands at 10 k-points): 83 s on 32 vCPUs (Intel Xeon)."]}}